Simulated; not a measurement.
{"formula": "Cr4OF11", "space_group": "P1", "property": "orbital make-up of the electronic states", "method": {"name": "r²SCAN+U (U = 1 eV on Cr), with Löwdin's projections of the states", "program": "our DFT code", "known_error": "In our tests on eleven compounds of Cr to Ni, VASP's U, which acts on other orbitals than our DFT code's, gave the d states 1 to 9 points more of the valence edge, in one made the lowest empty state another band's, and moved the d states' centre up by up to 0.4 eV and the anion's p down by up to 0.6 in the five where those were compared, while another choice of orbitals often changes a share by 10 to 60% of itself."}, "notes": ["Our DFT code projects the states on free atoms' orbitals, made orthogonal by Löwdin's method, and our own script averages over energy, so counts and shares are approximate.", "A shell's centre is the mean energy of the middle 80% of its filled states, over all its element's atoms, and its marks are the means around their 10% and 90% points. Its count includes its share of the bonds, so a formally empty shell has one too.", "What a shell has below the lowest energy that is counted, as in the 2s bands of N, O and F, is left out, so its count can be short.", "Energies are from the valence-band top, and states are counted down to −12 eV. A shell may have gaps between its marks, so its centre is a mean and needn't be a level. Weight in a distant band can pull a mark far out, and the centre too.", "The U lowers the filled states of the shell that it acts on and raises the empty ones, so these figures depend on its size.", "The shares of the highest filled and the lowest empty state are means over any states that are degenerate with them. Those within 0.3 eV can differ, since a flatter band nearby can outweigh that state.", "The rest of the states lies in shells that aren't named, such as most elements' outer s, or in no orbital, as between the atoms. Most metals' empty p shells aren't projected on, so their neighbours' counts and shares take in part of that weight.", "The remaining notes are on the crystal's structure and ground state.", "In our tests on five chlorides and bromides, the gap in r²SCAN with a U was up to 1.5 eV too narrow. We have tested no fluoride, whose gap may be several eV too narrow.", "r²SCAN+U can choose the wrong magnetic order, or give one to a crystal that really has none."], "caution": "The crystal's structure or ground state is in some doubt; see the notes after the results.", "structure": {"cell": {"a": 4.826, "b": 4.827, "c": 9.21, "alpha": 92.79, "beta": 97.98, "gamma": 119.28}, "sites": [["Cr", "1a", 0, 0, 0], ["Cr", "1a", 0.2153, 0.5474, 0.7723], ["Cr", "1a", 0.4966, 0.4816, 0.5092], ["Cr", "1a", 0.7699, 0.4027, 0.2493], ["O", "1a", 0.9629, 0.2666, 0.8805], ["F", "1a", 0.0273, 0.6979, 0.1277], ["F", "1a", 0.1396, 0.4463, 0.3752], ["F", "1a", 0.2172, 0.2308, 0.6392], ["F", "1a", 0.2547, 0.9125, 0.8834], ["F", "1a", 0.3833, 0.332, 0.1234], ["F", "1a", 0.4881, 0.8055, 0.6341], ["F", "1a", 0.5001, 0.1519, 0.383], ["F", "1a", 0.6134, 0.6348, 0.8908], ["F", "1a", 0.7479, 0.0544, 0.1294], ["F", "1a", 0.7757, 0.7307, 0.3791], ["F", "1a", 0.8556, 0.5162, 0.6417]], "relaxed_in": "r²SCAN+U (U = 1 eV on Cr)", "starting_structure": "a calculated one from the Alexandria database"}, "values": {"filled_shells": {"Cr 3d": {"electrons_per_atom": 3.8, "centre_eV": -2.76, "lower_mark_eV": -5.9, "upper_mark_eV": -0.5}, "O 2p": {"electrons_per_atom": 4.6, "centre_eV": -3.35, "lower_mark_eV": -5.4, "upper_mark_eV": -1.3}, "F 2p": {"electrons_per_atom": 5.6, "centre_eV": -4.23, "lower_mark_eV": -6.0, "upper_mark_eV": -2.5}}, "shares_within_0.3_eV_of_the_valence_band_top_percent": {"Cr 3d": 51, "O 2p": 32, "F 2p": 12, "the rest": 5}, "shares_within_0.3_eV_of_the_conduction_band_bottom_percent": {"O 2p": 54, "Cr 3d": 37, "F 2p": 5, "the rest": 4}, "shares_of_the_highest_filled_state_percent": {"Cr 3d": 52, "O 2p": 31, "F 2p": 12, "the rest": 6}, "shares_of_the_lowest_empty_state_percent": {"O 2p": 54, "Cr 3d": 37, "F 2p": 5, "the rest": 4}}, "ground_state": {"method": "r²SCAN+U", "program": "our DFT code", "energy_above_hull_meV_per_atom": 61, "magnetic_order": "antiferromagnetic"}, "notes_on_the_results": {"notes": ["The remaining notes are on the crystal's structure and ground state.", "Another structure of this formula, one from the Materials Project in space group C2, lies 35 meV per atom below the crystal.", "The electrons with a U may settle in several states, and this is the lowest that a search found in this cell."]}, "run_times": {"this_property": ["Our DFT code, r²SCAN+U single point with density of states (32 atoms, 54 k-points, 504-point k-mesh for the density of states, spin-polarised): 5.8 min on 16 vCPUs (Intel Xeon)."]}}